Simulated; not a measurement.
{"material": "amorphous In₉₅Al₅ oxide", "nominal_atomic_percent": {"Al": 2.0, "In": 38.0, "O": 60.0}, "how_its_cells_were_made": "The learned potential PET-MAD-S 1.6 cooled 6 melts of about 100 atoms (starting temperature 3100 to 3600 K) at 69 to 80 K/ps, with its pressure corrected to DFT's, to 45% of their starting temperature, and then to 300 K in a few ps. VASP, in r²SCAN+rVV10 without spin, then relaxed each glass's atoms and volume at 0 K. Springs kept the hot anions from pairing. So fast a quench leaves more disorder than a real glass has, and the composition may really crystallise or unmix.", "cell": "Number 2 of 6. One cell's values scatter about the glass's.", "atoms_in_the_cell": {"Al": 2, "In": 38, "O": 60}, "structure": {"method": "A learned potential's quench, last relaxed in r²SCAN+rVV10 by our DFT code.", "cubic_cell_side_angstrom": 10.954, "positions_angstrom": {"Al": [[0.71, 0.42, 1.01], [4.23, 6.6, 6.88]], "In": [[2.23, 8.31, 1.22], [4.55, 8.79, 9.59], [2.57, 5.92, 9.41], [8.7, 10.27, 3.04], [6.48, 3.9, 5.69], [8.39, 1.34, 0.22], [0.88, 2.82, 6.26], [2.42, 0.75, 9.14], [1.98, 5.06, 1.77], [1.25, 6.22, 6.09], [10.04, 5.7, 0.42], [4.37, 0.74, 5.45], [3.67, 4.19, 4.36], [3.77, 3.39, 7.67], [6.76, 7.34, 4.78], [10.08, 7.33, 3.1], [7.32, 4.62, 2.53], [8.26, 3.32, 8.72], [3.27, 1.61, 1.95], [6.45, 1.72, 2.85], [8.63, 1.06, 5.64], [6.74, 6.08, 8.55], [7.91, 8.83, 10.64], [9.78, 0.49, 8.37], [5.5, 7.01, 1.11], [0.82, 3.25, 10.18], [5.59, 9.81, 2.29], [2.02, 9.44, 6.91], [5.1, 3.48, 10.66], [9.93, 6.13, 8.42], [6.97, 9.22, 7.36], [0.36, 8.76, 9.69], [9.39, 4.66, 5.36], [3.32, 7.53, 3.95], [10.29, 2.5, 2.82], [0.96, 10.41, 4.01], [9.74, 8.37, 6.18], [5.99, 1.01, 8.37]], "O": [[5.34, 2.35, 6.57], [4.38, 9.0, 0.73], [5.91, 7.48, 6.7], [0.59, 8.99, 5.45], [2.23, 5.76, 4.24], [10.09, 1.02, 1.32], [10.82, 4.73, 6.96], [0.67, 6.73, 1.65], [7.1, 8.39, 1.6], [2.92, 4.35, 10.75], [5.28, 8.08, 3.56], [10.05, 0.66, 4.05], [6.4, 7.41, 10.12], [7.91, 1.53, 7.66], [6.37, 9.95, 9.27], [9.88, 2.3, 9.67], [8.56, 5.16, 9.73], [10.43, 1.48, 6.69], [4.61, 0.48, 3.33], [0.71, 10.43, 8.45], [7.26, 0.08, 1.58], [2.89, 2.85, 5.74], [1.12, 9.86, 0.33], [2.22, 7.81, 10.12], [2.79, 5.34, 7.37], [9.07, 10.47, 10.11], [0.48, 5.32, 9.74], [8.9, 5.94, 2.1], [2.83, 3.46, 2.67], [9.7, 7.61, 10.3], [5.08, 1.98, 1.14], [2.44, 9.14, 3.1], [5.61, 10.62, 6.71], [5.38, 4.43, 8.77], [7.8, 4.71, 7.16], [4.3, 6.97, 8.62], [10.34, 6.56, 5.04], [2.44, 0.06, 5.59], [7.53, 5.49, 4.45], [5.66, 3.5, 3.72], [8.22, 2.98, 4.91], [3.36, 10.02, 8.43], [0.16, 3.9, 1.2], [6.93, 2.32, 10.03], [8.18, 2.79, 2.02], [0.04, 3.6, 4.41], [4.85, 5.38, 5.69], [3.52, 6.61, 1.87], [8.45, 8.47, 4.41], [7.22, 0.3, 4.24], [8.8, 10.12, 6.86], [1.47, 0.85, 2.55], [5.98, 5.0, 1.01], [3.04, 7.69, 6.09], [1.75, 2.62, 8.31], [0.4, 7.58, 7.7], [10.45, 9.27, 2.6], [4.24, 1.87, 9.17], [1.79, 1.5, 0.04], [8.39, 7.46, 7.66]]}}, "density": {"method": "The volume that VASP's r²SCAN+rVV10 gave after the learned potential's quench.", "known_error": "It was 4% from the measured density (root mean square) in 45 oxide glasses and dense films.", "g_per_cm3": 6.79}, "thermal_conductivity": {"method": "Calculated by the harmonic theory of Allen and Feldman, in r²SCAN+rVV10 without spin, by our plane-wave PAW DFT code. That relaxed the cell's atoms again at its volume, to 0.003 eV/Å, and found its force constants by perturbation theory, at 500 eV and Γ. They were interpolated to 4×4×4 wavevectors, with the long-ranged forces of the Born charges. A mode's diffusivity sums its couplings to the others by the heat flux, and we gave that sum's delta function a Gaussian's standard deviation of 1 meV, which is four spacings of the lower half of the modes. The modes have Bose–Einstein statistics, and the structure is frozen at every temperature. Anharmonicity, the long free paths of sound waves, any electrons' heat and a film's interfaces are left out.", "known_error": "It usually reads low, and it failed its check on films. For about 55 bulk oxide glasses at room temperature, it gave a median 0.8 of the measured value, and 0.65 to 1.1 for eight in ten. About a quarter of those were measured as diffusivities, which we multiplied by our own heat capacities. For 19 oxide and nitride films the median was 0.8 too, but that range was 0.5 to 1.6, and it predicted the changes between one laboratory's films no better than assuming none. In–Zn and In–Ga–Zn oxides read 0.45 to 0.75, and no oxide of Hf or Zr could be checked. Other temperatures are nearly unchecked, and the cold values can be much lower still, as Si₃N₄'s was at 100 K.", "at_300_k_w_per_m_k": 0.809, "along_x_y_and_z_at_300_k_w_per_m_k": [0.824, 0.833, 0.769], "by_temperature_w_per_m_k": {"100 K": 0.458, "150 K": 0.601, "200 K": 0.698, "250 K": 0.764, "300 K": 0.809, "400 K": 0.862, "500 K": 0.89, "600 K": 0.906}}, "dielectric_response": {"method": "Perturbation theory in r²SCAN+rVV10 by our DFT code, on a shifted 2×2×2 mesh, with the ions' part from the harmonic modes at Γ. One soft mode can dominate that part in a cell.", "known_error": "These weren't themselves checked against measurements. In 356 oxide cells both constants were a median 2% above those of a method in VASP, whose static constant erred by about 25% against measured oxides. That one was 1.6 to 1.8 times too high for five of nine films with much La or Zr, and only 0.4 to 0.6 of the four highest measured constants, those of Nb₂O₅, SrTa₂O₆, LaLuO₃ and a bismuth borate.", "electronic_dielectric_constant": 4.53, "static_dielectric_constant": 15.7, "mean_born_charges_e": {"Al": 2.87, "In": 3.26, "O": -2.16}}, "run_times": ["r²SCAN+rVV10 relaxation, perturbation theory with a field and Allen–Feldman sums in our DFT code (100 atoms): 687 s on 16 vCPUs (AMD EPYC)."]}